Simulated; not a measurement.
{"formula": "Rb3Ca(AsO4)2", "space_group": "C2/m", "property": "band gap", "method": {"name": "HSE06, without phonons or spin–orbit coupling", "program": "dft", "known_error": "We have no test on such magnets, and in our tests on 44 magnetic insulators of 3d metals HSE06 missed the measured gap by 0.7 eV on average."}, "notes": ["The least direct gap is taken within one spin.", "Coordinates of k are in the reciprocal axes of the conventional cell.", "The remaining notes are on the crystal's structure and ground state.", "r²SCAN can choose the wrong magnetic order, or give one to a crystal that really has none."], "caution": "The crystal's structure or ground state is in some doubt; see the notes after the results.", "structure": {"cell": {"a": 10.397, "b": 5.985, "c": 7.746, "beta": 97.89}, "sites": [["Rb", "2a", 0, 0, 0], ["Rb", "4i", 0.3245, 0, 0.31], ["Ca", "2c", 0, 0, 0.5], ["As", "4i", 0.353, 0, 0.7517], ["O", "4i", 0.1895, 0, 0.7091], ["O", "4i", 0.388, 0, 0.9756], ["O", "8j", 0.0851, 0.269, 0.3302]], "relaxed_in": "r²SCAN", "starting_structure": "a calculated one, made by putting other elements into a structure from the Materials Project or the Crystallography Open Database and relaxing it with the learned potential PET-OMat"}, "values": {"band_gap_eV": 2.46, "gap_type": "indirect", "valence_top_at": "Γ", "conduction_bottom_at": "zone-boundary point k = (1, 0, −0.5)", "least_direct_gap_eV": 2.54, "least_direct_gap_at": "zone-boundary point k = (1, 0, −0.5)", "sizes_of_the_largest_moments_within_atomic_spheres_μB": {"O": 0.4}}, "ground_state": {"method": "r²SCAN", "program": "dft", "energy_above_hull_meV_per_atom": 38, "band_gap_eV": 1.34, "magnetic_order": "ferromagnetic", "kind_of_order_is_decided_in_this_method": false}, "notes_on_the_results": {"notes": ["Both edges belong to the minority spin.", "The remaining notes are on the crystal's structure and ground state.", "The magnetic order is undecided, since the lowest states are too close to rank with confidence.", "The gap depends on the order: in r²SCAN and on the same k-points, another state, with opposed spins and no net moment, has a gap that is 0.06 eV wider."]}, "run_times": {"this_property": ["HSE06 single point with band energies (14 atoms, 36 k-points, bands at 5 k-points, spin-polarised): 47 s on 16 vCPUs (Intel Xeon)."]}}